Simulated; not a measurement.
{"formula": "Cd2BeO3", "space_group": "Cmc2_1", "property": "Bader charges", "method": {"name": "r²SCAN, with Bader's analysis of the density", "program": "our DFT code", "known_error": "In our tests on over 100 crystals, our DFT code's and VASP's mean charges of an element differed by 0.01 e in the median, and by about 0.3 e at most, in perchlorates, where our DFT code's match a calculation with all the electrons."}, "notes": ["Sites are numbered by element in the order of the structure's list, and are given only where an element's atoms differ by 0.05 e or more.", "A Bader charge is not an oxidation state: in a salt it's usually smaller, and in an alloy it also counts how the atoms share the space.", "Our own script averages the atoms' charges, and gives any maximum of the density on a bond between two like atoms of a non-metal or metalloid to those atoms.", "The remaining notes are on the crystal's structure and ground state.", "The gap of an oxide of Zn, Cd, In or tetravalent Sn in r²SCAN is often half the real one."], "structure": {"cell": {"a": 10.066, "b": 5.78, "c": 4.972}, "sites": [["Cd", "8b", 0.1554, 0.186, 0], ["Be", "4a", 0, 0.3484, 0.4795], ["O", "4a", 0, 0.4127, 0.1562], ["O", "8b", 0.1367, 0.1936, 0.5453]], "relaxed_in": "r²SCAN", "starting_structure": "a calculated one from the Alexandria database"}, "values": {"mean_charges_e": {"Cd": 1.22, "Be": 1.76, "O": -1.4}, "charges_of_unlike_sites_e": {"O1": -1.48, "O2": -1.36}, "mean_basin_volumes_Å3": {"Cd": 15.5, "Be": 1.4, "O": 13.3}}, "ground_state": {"method": "r²SCAN", "program": "our DFT code", "energy_above_hull_meV_per_atom": 82, "magnetic_order": "none"}, "run_times": {"this_property": ["Our DFT code, r²SCAN single point with Bader charges (12 atoms, 256 k-points): 17 s on 4 vCPUs (Intel Xeon)."]}}